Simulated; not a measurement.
{"formula": "LaYAu2Ge2", "space_group": "P3m1", "property": "relaxed structure and formation energy", "method": {"name": "r²SCAN", "program": "our DFT code", "known_error": "On alloys and other crystals with few anions or none in our tests, it missed measured formation enthalpies by 0.05 eV per atom and volumes by 1.5% on average. Its competing phases and elements may have used any of our builds. Put on one zero, their energies agreed within 0.13 meV per atom in nine of ten, but about one magnetic run in fifty ended in another state."}, "notes": ["The values with spin–orbit coupling rest on a further run, with no atom moved. All the others leave it out. In our tests on six compounds, our DFT code and VASP differed by 0.01 eV per atom on average in the coupling's effect on the formation energy.", "The hull is built from a list of measured and predicted phases of these elements, in the same method. Most of those were relaxed by a learned potential and then loosely by DFT, which in a few left the potential's cell as it was.", "In our tests the cohesive energies of 22 transition metals missed by 0.4 eV per atom on average, and a compound carries its elements' errors in proportion.", "The states at the Fermi level are averaged over about 0.1 eV.", "A label such as Au1 counts that element's sites, in the structure's order.", "The formation energy is relative to double hcp La, hcp Y (ferromagnetic in r²SCAN, unlike the real metal; the moments lower that metal by about 40 meV per Y atom), fcc Au and diamond Ge.", "Our list of phases has no other structure of this formula, so none was compared."], "structure": {"cell": {"a": 4.455, "c": 7.815}, "sites": [["La", "1a", 0, 0, 0], ["Y", "1a", 0, 0, 0.4945], ["Au", "1b", "1/3", "2/3", 0.2924], ["Au", "1c", "2/3", "1/3", 0.7404], ["Ge", "1b", "1/3", "2/3", 0.7064], ["Ge", "1c", "2/3", "1/3", 0.2253]], "relaxed_in": "r²SCAN", "before_relaxation": {"source": "a calculated one from the Open Quantum Materials Database", "space_group": "P3m1", "cell": {"a": 4.522, "c": 7.679}, "sites": [["La", "1a", 0, 0, 0], ["Y", "1a", 0, 0, 0.4956], ["Au", "1b", "1/3", "2/3", 0.2979], ["Au", "1c", "2/3", "1/3", 0.7477], ["Ge", "1b", "1/3", "2/3", 0.6998], ["Ge", "1c", "2/3", "1/3", 0.2211]]}}, "values": {"formation_energy_eV_per_atom": -0.954, "energy_above_hull_meV_per_atom": 0, "cohesive_energy_eV_per_atom": 4.73, "band_gap_eV": 0.0, "states_at_fermi_level_per_eV_per_atom": 0.16, "unenhanced_sommerfeld_coefficient_mJ_per_K2_per_mol_of_atoms": 0.38, "density_g_per_cm3": 9.48, "volume_Å3_per_atom": 22.38, "magnetic_order": "none", "formation_energy_with_spin_orbit_eV_per_atom": -0.974, "band_gap_with_spin_orbit_eV": 0.0, "states_at_fermi_level_with_spin_orbit_per_eV_per_atom": 0.15, "dimensions_of_bonding": 3, "is_polar": true, "nearest_neighbours_Å": {"Au–Ge": 2.59, "Y–Au": 3.02, "La–Ge": 3.12}, "neighbours": {"La": "6 Ge (3 at 3.12 and 3 at 3.45 Å), 6 Au (3 at 3.28 and 3 at 3.44 Å) and 2 Y at 3.86 and 3.95 Å", "Y": "6 Au (3 at 3.02 and 3 at 3.21 Å), 6 Ge (3 at 3.06 and 3 at 3.32 Å) and 2 La at 3.86 and 3.95 Å", "Au1": "4 Ge (3 at 2.62 and 1 at 3.24 Å), 3 Y at 3.02 Å and 3 La at 3.44 Å", "Au2": "3 Ge at 2.59 Å, 3 Y at 3.21 Å and 3 La at 3.28 Å", "Ge1": "4 Au (3 at 2.59 and 1 at 3.24 Å), 3 Y at 3.06 Å and 3 La at 3.45 Å", "Ge2": "3 Au at 2.62 Å, 3 La at 3.12 Å and 3 Y at 3.32 Å"}, "lowest_mixture_of_other_formulas": [{"formula": "LaAuGe", "space_group": "P6_3mc", "share_of_atoms": 0.5, "formation_energy_eV_per_atom": -0.977, "structure_is_from": "the Materials Project"}, {"formula": "YAuGe", "space_group": "P6_3mc", "share_of_atoms": 0.5, "formation_energy_eV_per_atom": -0.919, "structure_is_from": "the Materials Project"}], "energy_above_that_mixture_meV_per_atom": -5}, "notes_on_the_results": {"notes": ["DFT reaches this structure both by itself and after a learned potential has taken the relaxation's first steps. No distortion of lower symmetry was looked for, except any that an order of spins or orbitals brings, so the crystal may be unstable against one.", "No lower state came from starting with parallel spins.", "It has no gap, as the valence and conduction bands overlap, by at least 0.61 eV.", "With spin–orbit coupling it has no gap, as the valence and conduction bands overlap by at least 0.50 eV. Without it there is none, as they overlap by at least 0.61 eV. The two overlaps come from different k-points, so a change in them needn't all be the coupling's."]}, "run_times": {"relaxation_and_ground_state": ["The learned potential PET-MAD, first guess at the structure, which DFT may not use (6 atoms): 13 s on 4 vCPUs (AMD EPYC).", "Our DFT code, r²SCAN single point, 6 runs (6 atoms): from 9 s (75 k-points, spin-polarised) to 23 s (847 k-points) on 4 vCPUs (AMD EPYC), summing to 85 s.", "Our DFT code, r²SCAN relaxation, 2 runs (6 atoms): 16 s (144 k-points, 6 steps) and 37 s (375 k-points, 10 steps) on 4 vCPUs (AMD EPYC).", "Our DFT code, r²SCAN single point with band energies, 3 runs (6 atoms, 375 k-points): from 11 s (bands at 15 k-points) to 34 s (bands at 202 k-points) on 4 vCPUs (AMD EPYC), summing to 58 s.", "Our DFT code, r²SCAN single point with band energies (6 atoms, 375 k-points, bands at 633 k-points): 18 s on 16 vCPUs (AMD EPYC).", "Our DFT code, r²SCAN single point with density of states (6 atoms, 196 k-points, 1,568-point k-mesh for the density of states): 16 s on 4 vCPUs (AMD EPYC).", "Our DFT code, r²SCAN+SOC single point with density of states (6 atoms, 196 k-points, 1,568-point k-mesh for the density of states): 21 s on 16 vCPUs (AMD EPYC).", "Our DFT code, r²SCAN+SOC single point with band energies (6 atoms, 196 k-points, bands at 10 k-points): 22 s on 4 vCPUs (AMD EPYC).", "Together these used 27 vCPU-minutes."]}}